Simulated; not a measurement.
{"what": "Modifying a surface, as before an etch: O replaced by 2 F, on fluorinated rutile SnO₂(110), with 4.7 terminal F and 4.7 bridging F per nm²", "coverage": "4 exchanges in the cell, which is 3.1 per nm², or 2/3 for each (1×1) cell of the unreconstructed face", "series": "The coverage changes, through 1, 2, 3, 4 and 6 in the cell.", "method": "Plane-wave PAW DFT in our DFT code, with a smooth cutoff centred on 570 eV, a Γ-centred 2×2 mesh, a dipole correction, and Gaussian smearing of 0.02 eV, extrapolated to zero. Slabs and gases were relaxed in r²SCAN+rVV10. RPBE, rev-vdW-DF2 and HSE06 are single points on the r²SCAN+rVV10 structures and lattice, and of those only rev-vdW-DF2 has dispersion. The cell keeps the untreated lattice, so a modified layer can be strained. Energies have no zero-point, thermal or spin–orbit terms, and none is a barrier. Each slab's energy had a search for lower electronic states, spin-polarised ones included (a lighter one in HSE06). Each gas is the lowest of a few shapes, in each functional's own lowest spin, which needn't be the measured ground state.", "starting_surface": "Sn₄₈F₂₄O₈₄, over 128.8 Å². The slab was cut from the bulk crystal, with 4 trilayers, of which the lowest 2 are held. Some of the top layer's O were each exchanged for two F, at places that were sought with the learned potential PET-MAD and ranked in r²SCAN+rVV10. Its back has the same ending, which is held too. Binding on this face changes with the number of layers. On the bare slab, split water is bound about 0.1 eV (6%) more weakly than with five or six.", "search": "Basin hopping with short anneals, on the learned potentials PET-MAD-XS and PET-MAD-S (1.6), which have no spin, tried 8,936 structures, with the added atoms on the surface, in its bonds and beneath it. From the lowest, 200 more were tried on another learned potential. The surface's own atoms could move, but none was added or lost beyond the exchange, which fixes only the net composition. A structure didn't count if a molecule had come off, if two like added atoms had bonded, if one lay among the held atoms, or if it stood over 6 Å above the starting top. DFT calculated 19 of them and relaxed 11, with PET-MAD-S choosing the optimiser's steps. The lowest in this cell needn't be the real surface's form, nor one that it can reach.", "known_errors": "This surface's values haven't been checked against measurements. On elemental metals, r²SCAN+rVV10 overbound 14 measured adatoms by a mean 12% of their bonds (0.41 eV), and RPBE erred by 5%. Against nine measured enthalpies of reactions among main-group gases, the bare electronic energies were off by a mean 2% (0.16 eV) in r²SCAN+rVV10, 8% in RPBE, 5% in rev-vdW-DF2 and 2% in HSE06. Against four of tungsten's fluorides, which also lack spin–orbit coupling, r²SCAN+rVV10 overbound by a mean 7% (0.9 eV). Removal energies haven't been checked against measurements, and aren't etch rates. They can jump by several eV between coverages, with how well the hole heals. Of about 1,600 whose remaining atoms another calculation also reached, a fifth were over 10% lower with the rest in its lowest known form. RPBE's removal energies can be far below the others'. In one test each on Si, TiN and HfO₂, relaxing the slabs in RPBE at its own volume raised them by 1, 5 and 19% (up to 0.65 eV), which closed under a fifth of that difference. A second search, twice as hard and from another seed, ended over 0.05 eV a cell above or below the first in 3 of 78 plain overlayers, and in 33 of 76 rebuilt layers. Those 33 differed by a median 3% of the mean reaction energy (0.04 eV), and four by over 10%. On the same structures and one k-point, VASP differed from our DFT code by a mean 0.7% in both 173 reaction energies (0.01 eV) and 100 removal energies (0.03 eV). Lower structures can still have been missed. A rebuilt layer's shift of levels depends on the structure that its search ended in, which all the methods share. In 76 such layers a second search moved it by a mean 22% (0.24 eV) in r²SCAN+rVV10, and by up to 2 eV, with a change of sign. It moved 78 plain overlayers' shifts by a mean 4%, and seven of those by 0.05 to 0.5 eV.", "lowest_structure_in_r²SCAN+rVV10": "Back bonds broken in the cell, besides those of the atoms that were exchanged: 2 (2 of them to the starting surface's bridging OH, NHₓ or F). Added atoms that lie beneath a neighbour: 3. Atoms other than H, N, O, S and halogens that lie over 1.2 Å from the starting places that they best match: 1 Sn (up to 5.5 Å; 1 lifted by over 1.5 Å, and at most 3.6).", "reaction_energies_eV (negative is downhill)": [{"reaction": "O(surface) + 2 HF(g) → 2 F(surface) + H₂O(g)", "mean_from_the_starting_surface": {"r²SCAN+rVV10": -0.39, "RPBE": -0.29, "rev-vdW-DF2": -0.27, "HSE06": -0.27}, "methods_on_its_sign": "they agree", "mean_from_3_to_4_in_the_cell": {"r²SCAN+rVV10": -0.89, "RPBE": -0.41, "rev-vdW-DF2": -0.64, "HSE06": -0.6}}, {"reaction": "O(surface) + F₂(g) → 2 F(surface) + 1/2 O₂(g)", "mean_from_the_starting_surface": {"r²SCAN+rVV10": -3.53, "RPBE": -3.32, "rev-vdW-DF2": -3.27, "HSE06": -3.47}, "methods_on_its_sign": "they agree"}], "taking_off_an_atom": {"about": "The energy to take one atom of the surface into the gas, alone or with ligands from within 5 Å. PET-MAD-S ranked up to 12 unlike atoms that have enough within that reach, mostly with only their own and the nearest others, and DFT relaxed what the easiest of those left behind. That had no further search, so each value is an upper bound on its reaction's energy in this cell. A lone atom was taken from a modified site. Bonds and moves are net changes, since a like atom can drop into the hole. Only these products were tried.", "from_this_surface": [{"leaves_as": "SnF₄(g)", "its_unpaired_electrons_in_r²SCAN+rVV10": 0, "energy_eV": {"r²SCAN+rVV10": 1.2, "RPBE": -0.28, "rev-vdW-DF2": 0.68, "HSE06": 0.43}, "methods_on_the_sign": "they disagree, though the two with dispersion agree", "bonds_cut": {"Sn–F": 3}, "its_ligands": "It had 4 of its 4 ligands already.", "atoms_tried": 3, "largest_move_of_the_rest_Å": 0.31}]}, "the_modified_layer": {"about": "All in r²SCAN+rVV10, as means over each group. For the surface's own atoms, two numbers are the values before and after the modification. Bonds are judged by distance. A back bond joins two of the starting surface's atoms, other than H and terminal groups, and counts as broken once it's 25% longer or another atom has gone into it. ICOHP (more negative for a stronger covalent bond, and not a bond energy) and the bond order ICOBI come from our DFT code's own, still provisional projection, and compare only between bonds of the same elements. Bader's charges are left out where their basins are in doubt. Löwdin's depend on the projection, and show only trends.", "added_atoms": [{"atoms": "3 F, bonded to 2 Sn, with at least one of those over 0.6 Å above it", "height_over_those_Å": 0.29, "Bader_charge_e": -0.76, "Löwdin_charge_e": -0.49, "F–Sn": {"length_Å": 2.072, "range_Å": [2.05, 2.13], "ICOHP_eV": -3.8, "ICOBI": 0.33}}, {"atoms": "3 F, bonded to 1 Sn", "height_over_those_Å": 0.71, "Bader_charge_e": -0.68, "Löwdin_charge_e": -0.51, "F–Sn": {"length_Å": 1.887, "ICOHP_eV": -6.25, "ICOBI": 0.64}}, {"atoms": "2 F, bonded to 2 Sn", "height_over_those_Å": -0.13, "Bader_charge_e": -0.74, "Löwdin_charge_e": -0.48, "F–Sn": {"length_Å": 2.085, "ICOHP_eV": -3.68, "ICOBI": 0.33}}], "lowest_and_highest_added_atom_over_the_starting_top_Å": [-3.39, 2.25], "mean_distance_to_the_nearest_like_added_atom_Å": {"F": 2.89}, "the_surface's_atoms": [{"atoms": "9 Sn, bonded to 1 F of the added atoms", "rise_Å": 0.04, "Bader_charge_e": [2.66, 2.69], "change_of_Löwdin_charge_e": 0.04, "back_bonds_an_atom": {"before": 5.6, "kept": 4.7, "lost_in_the_exchange": 0.9}, "kept_back_bonds": {"to": "F, O", "length_Å": [2.064, 2.056], "ICOHP_eV": [-4.58, -4.7], "ICOBI": [0.472, 0.49]}}, {"atoms": "1 lifted Sn, bonded to 4 F of the added atoms", "rise_Å": 3.59, "Bader_charge_e": [2.68, 2.8], "change_of_Löwdin_charge_e": 0.27, "back_bonds_an_atom": {"before": 6.0, "kept": 0.0, "broken": 2.0, "lost_in_the_exchange": 4.0}}], "broken_back_bonds_in_the_cell": 2}, "levels_eV": {"about": "The edges are the highest filled and lowest empty levels on the mesh, from the vacuum over the top face. The whole slab's are often states of its untreated back, so the upper half's take only levels with a third or more of their weight above about the starting slab's middle, and can jump by 1 eV or more as a level crosses that share. They are a thin slab's, which may be surface states, and aren't the bulk's ionisation energy or electron affinity.", "edges": {"r²SCAN+rVV10": {"before": {"whole_slab": [-9.94, -7.77], "upper_half": [-9.94, -7.77]}, "after": {"whole_slab": [-10.56, -8.55], "upper_half": [-10.56, -8.55]}}, "HSE06": {"before": {"whole_slab": [-10.94, -7.65], "upper_half": [-10.94, -7.65]}, "after": {"whole_slab": [-11.78, -8.45], "upper_half": [-11.78, -8.45]}}}, "rise_of_the_vacuum_level_over_the_held_atoms'_potential": {"r²SCAN+rVV10": 0.81, "RPBE": 0.77, "rev-vdW-DF2": 0.76, "HSE06": 0.83}}, "other_structures": {"others_that_r²SCAN+rVV10_relaxed_to_within_0.01_to_0.2_eV_a_cell": 3, "some_with_other_sites_or_bonds (which needn't be the next lowest)": [{"r²SCAN+rVV10_energy_above_this_one_eV_a_cell": 1.37, "added_atoms": "5 F bonded to 2 Sn; 3 F bonded to 1 Sn. Broken bonds of the surface's own: 0."}]}, "structure": {"about": "Relaxed in r²SCAN+rVV10, in Cartesian Å, and without its 84 deepest atoms.", "cell": [[11.709, 0.0, 0.0], [4.018, 10.997, 0.0], [0.0, 0.0, 34.0]], "added": ["F 14.02 7.75 18.30", "F 11.50 5.99 18.30", "F 2.53 4.76 18.15", "F 12.33 7.48 16.15", "F 2.73 4.47 13.98", "F 5.14 1.02 13.95", "F 5.26 3.73 12.66", "F 2.55 1.84 12.66"], "others": ["Sn 13.21 6.22 17.53", "F 8.55 10.13 16.03", "F 7.12 0.95 16.03", "F 5.88 8.25 16.02", "F 9.80 2.81 16.02", "F 3.08 6.36 16.01", "F 12.54 4.79 16.01", "F 5.34 3.81 15.43", "F 2.45 1.79 15.43", "F 7.88 5.54 15.27", "F 11.66 0.00 15.27", "F 10.17 7.39 15.26", "F 13.16 9.48 15.26", "Sn 11.81 8.22 14.22", "Sn 7.21 0.89 14.15", "Sn 8.57 10.03 14.15", "Sn 6.48 4.55 14.12", "Sn 1.37 0.98 14.12", "Sn 5.91 8.29 14.12", "Sn 9.76 2.80 14.12", "O 10.65 9.88 14.09", "Sn 3.31 6.47 14.05", "Sn 12.36 4.61 14.05", "O 5.33 6.25 14.03", "O 11.87 2.64 14.03", "O 10.32 4.80 14.02", "O 3.83 8.45 14.02", "O 6.50 10.29 13.99", "O 7.68 2.92 13.99", "O 7.94 8.07 13.95", "O 9.26 0.81 13.95", "O 12.97 6.57 13.86", "Sn 9.11 6.43 13.85", "Sn 14.43 10.15 13.85", "O 10.53 7.36 12.75", "O 13.06 9.13 12.74", "O 7.76 5.45 12.72", "O 0.09 0.08 12.72", "O 7.15 0.91 12.07", "O 8.57 10.09 12.07", "O 5.91 8.27 12.04", "O 9.78 2.79 12.04", "O 3.34 6.39 12.01", "O 12.43 4.56 12.01", "Sn 8.47 1.83 10.79", "Sn 7.26 9.17 10.79", "Sn 5.85 0.00 10.77", "Sn 4.63 7.34 10.74", "Sn 11.08 3.67 10.74", "Sn 13.71 5.51 10.73", "O 8.42 7.48 10.73", "O 9.66 0.15 10.73", "O 4.67 1.70 10.71", "O 9.91 5.36 10.71", "O 3.45 9.03 10.71", "O 3.18 3.82 10.69", "O 7.27 3.50 10.68", "O 6.09 10.87 10.68", "Sn 10.49 7.34 10.67", "Sn 13.09 9.16 10.67", "O 11.04 9.32 10.66", "O 5.79 5.64 10.65", "O 12.28 2.00 10.65", "O 12.54 7.18 10.65", "Sn 7.84 5.49 10.65", "Sn 0.01 0.01 10.65", "Sn 5.23 3.67 10.61", "Sn 2.62 1.84 10.61"]}, "run_times": ["r²SCAN+rVV10 relaxation of the starting surface in our DFT code, with other functionals' single points (156 atoms): 1,119 s on 16 vCPUs (AMD EPYC).", "r²SCAN+rVV10 relaxations of a gas in our DFT code, with other functionals' single points, 5 runs (2 to 5 atoms): 143 to 1,851 s each on 8 vCPUs (AMD EPYC, Intel Xeon).", "relaxations with the treatment undone, on the learned potential PET-MAD-S (1.6): 241 s on 16 vCPUs (Intel Xeon).", "HSE06 single points in our DFT code, from r²SCAN+rVV10's states, 2 runs (156 to 160 atoms): 3,916 to 7,523 s each on 32 vCPUs (Intel Xeon).", "basin hopping on the learned potentials PET-MAD-XS and PET-MAD-S (1.6), 2 runs (160 atoms): 4,227 to 6,175 s each on 16 vCPUs (AMD EPYC, Intel Xeon).", "random changes to structures, with no calculation: 9 s on 4 vCPUs (Intel Xeon).", "relaxations with a learned potential, and not DFT (160 atoms): 33 s on one shared H100.", "r²SCAN+rVV10 relaxations of a coverage's candidates in our DFT code, with other functionals' single points (160 atoms): 6,260 s on 16 vCPUs (AMD EPYC).", "r²SCAN+rVV10 relaxations of the surfaces that products leave behind, in our DFT code, with other functionals' single points (155 atoms): 1,669 s on 16 vCPUs (Intel Xeon)."]}